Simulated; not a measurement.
{"material": "amorphous Si₀.₈In₀.₂O₁.₉ on GaN", "family": "amorphous insulators on GaN and silicon carbide", "design": {"channel": "GaN", "host": "Si", "guest": "In", "share": 0.2, "nitrogen": 0}, "what": "one periodic stack of amorphous Si₀.₈In₀.₂O₁.₉ and GaN(0001), with two interfaces", "formula": "Ga120In8H18N120O85Si32", "method": "Quenched from the melt with the learned potential PET-MAD, and partly relaxed in r²SCAN with the channel's inner planes held. The barriers use this stack's line-up, HSE06 edges for the channel, and dielectric-dependent PBE0 edges for the vibrating glass. The channel is two mirrored halves, whose backs are capped with hydrogen and face each other across a gap.", "check_against_measurements": {"summary": "Barriers for holes were compared with 18 photoemission values from three groups, mostly of simple oxides on GaN. A change of insulator within one group's values was 0.63 eV off, against 1.03 eV for predicting no change, but among the metal oxides alone it was hardly better than predicting no change. Barriers for electrons failed the same check (1.6 eV off, no better than no change), and oxynitrides, the interface's own dipole and the other properties are unchecked.", "properties": {"barrier for holes": {"bar": "missed, with an error in a change of 0.63 eV, where 0.5 was allowed and predicting no change gives 1.03", "least_change_taken_as_resolved": "0.65 eV"}}, "failed": {"barrier for electrons": "an error in a change of 1.63 eV, against a bar of 0.50 and 1.60 for predicting no change"}}, "known_limit": "Against 12 measured cases on GaN and SiC, ten of this method's conduction edges were within about 0.8 eV, as often high as low. MgO's was about 3 eV too low, and that of an oxide of Al and Ti 1.5 eV too high. So a change in the barrier for electrons between insulators was no better than predicting none.", "caveats": ["By our own rule, a cell is partly crystallised if its cations' strongest Bragg peak is over half a perfect crystal's. Glassy ones have 0.15 to 0.4 of it, and some lie between.", "The hybrid's gaps of these glasses can miss those of real films by about 2 eV either way. Silica's is 9.9 eV against a measured 8.9 (Afanas'ev and Stesmans, 2000), and MgO's barriers on GaN are 2.3 eV for holes and 0.1 for electrons, against a measured 1.2 and 2.8 (Supardan and colleagues, 2019)."], "against_photoemission": "This very pair wasn't compared. In the check's SiO₂ on GaN, the barrier for holes is within 0.1 eV of the median of 2 series of measurements (whose values span 1.2 eV). This design may miss by another amount.", "quench_ps": 13.8, "partly_crystallised": false, "strongest_bragg_peak_of_the_cations": 0.194, "barriers_ev": {"electrons": 1.875, "holes": 2.062}, "r2scan_gap_at_one_k_point_ev": 2.201, "largest_force_left_ev_angstrom": 0.125, "structure_from_learned_potential": {"lattice_angstrom": [[9.567, 5.524, 0.0], [-9.567, 5.524, 0.0], [0.0, 0.0, 47.518]], "sites_fractional": [["Ga", 0.0012, 0.5018, 0.5845], ["Ga", 0.1737, 0.8376, 0.5923], ["Ga", 0.0035, 0.0014, 0.5905], ["Ga", 0.1727, 0.3335, 0.5928], ["Ga", 0.3294, 0.6622, 0.5902], ["Ga", 0.3364, 0.17, 0.5878], ["Ga", 0.5036, 0.5035, 0.5904], ["Ga", 0.6674, 0.8372, 0.5907], ["Ga", 0.5055, 0.0078, 0.591], ["Ga", 0.6683, 0.3374, 0.5887], ["Ga", 0.8356, 0.6718, 0.5911], ["Ga", 0.8347, 0.1679, 0.5914], ["N", 0.166, 0.6704, 0.5763], ["N", 0.3367, 0.0015, 0.577], ["N", 0.1687, 0.1691, 0.5757], ["N", 0.334, 0.4992, 0.5771], ["N", 0.4957, 0.8344, 0.578], ["N", 0.5025, 0.3368, 0.576], ["N", 0.6692, 0.6719, 0.5769], ["N", 0.837, 0.0035, 0.5774], ["N", 0.6711, 0.1694, 0.5759], ["N", 0.8361, 0.5053, 0.5764], ["N", 0.0068, 0.8353, 0.5778], ["N", 0.0048, 0.3352, 0.5783], ["Ga", 0.168, 0.669, 0.5351], ["Ga", 0.3338, 0.9997, 0.5359], ["Ga", 0.1665, 0.167, 0.5356], ["Ga", 0.333, 0.4991, 0.5362], ["Ga", 0.4995, 0.8338, 0.5364], ["Ga", 0.5, 0.334, 0.5354], ["Ga", 0.6668, 0.6675, 0.5361], ["Ga", 0.834, 0.0004, 0.5363], ["Ga", 0.6671, 0.1664, 0.5356], ["Ga", 0.8326, 0.5011, 0.5351], ["Ga", 0.0015, 0.8338, 0.5365], ["Ga", 0.0009, 0.3317, 0.5359], ["N", 0.0, 0.5, 0.5223], ["N", 0.1667, 0.8333, 0.5223], ["N", 0.0, 0.0, 0.5223], ["N", 0.1667, 0.3333, 0.5223], ["N", 0.3333, 0.6667, 0.5223], ["N", 0.3333, 0.1667, 0.5223], ["N", 0.5, 0.5, 0.5223], ["N", 0.6667, 0.8333, 0.5223], ["N", 0.5, 0.0, 0.5223], ["N", 0.6667, 0.3333, 0.5223], ["N", 0.8333, 0.6667, 0.5223], ["N", 0.8333, 0.1667, 0.5223], ["Ga", 0.0, 0.5, 0.4812], ["Ga", 0.1667, 0.8333, 0.4812], ["Ga", 0.0, 0.0, 0.4812], ["Ga", 0.1667, 0.3333, 0.4812], ["Ga", 0.3333, 0.6667, 0.4812], ["Ga", 0.3333, 0.1667, 0.4812], ["Ga", 0.5, 0.5, 0.4812], ["Ga", 0.6667, 0.8333, 0.4812], ["Ga", 0.5, 0.0, 0.4812], ["Ga", 0.6667, 0.3333, 0.4812], ["Ga", 0.8333, 0.6667, 0.4812], ["Ga", 0.8333, 0.1667, 0.4812], ["N", 0.1667, 0.6667, 0.4677], ["N", 0.3333, 1.0, 0.4677], ["N", 0.1667, 0.1667, 0.4677], ["N", 0.3333, 0.5, 0.4677], ["N", 0.5, 0.8333, 0.4677], ["N", 0.5, 0.3333, 0.4677], ["N", 0.6667, 0.6667, 0.4677], ["N", 0.8333, 1.0, 0.4677], ["N", 0.6667, 0.1667, 0.4677], ["N", 0.8333, 0.5, 0.4677], ["N", 0.0, 0.8333, 0.4677], ["N", 1.0, 0.3333, 0.4677], ["Ga", 0.1667, 0.6667, 0.4265], ["Ga", 0.3333, 1.0, 0.4265], ["Ga", 0.1667, 0.1667, 0.4265], ["Ga", 0.3333, 0.5, 0.4265], ["Ga", 0.5, 0.8333, 0.4265], ["Ga", 0.5, 0.3333, 0.4265], ["Ga", 0.6667, 0.6667, 0.4265], ["Ga", 0.8333, 1.0, 0.4265], ["Ga", 0.6667, 0.1667, 0.4265], ["Ga", 0.8333, 0.5, 0.4265], ["Ga", 0.0, 0.8333, 0.4265], ["Ga", 1.0, 0.3333, 0.4265], ["N", 0.0, 0.5, 0.413], ["N", 0.1667, 0.8333, 0.413], ["N", 0.0, 0.0, 0.413], ["N", 0.1667, 0.3333, 0.413], ["N", 0.3333, 0.6667, 0.413], ["N", 0.3333, 0.1667, 0.413], ["N", 0.5, 0.5, 0.413], ["N", 0.6667, 0.8333, 0.413], ["N", 0.5, 0.0, 0.413], ["N", 0.6667, 0.3333, 0.413], ["N", 0.8333, 0.6667, 0.413], ["N", 0.8333, 0.1667, 0.413], ["Ga", 0.0, 0.5, 0.3718], ["Ga", 0.1667, 0.8333, 0.3718], ["Ga", 0.0, 0.0, 0.3718], ["Ga", 0.1667, 0.3333, 0.3718], ["Ga", 0.3333, 0.6667, 0.3718], ["Ga", 0.3333, 0.1667, 0.3718], ["Ga", 0.5, 0.5, 0.3718], ["Ga", 0.6667, 0.8333, 0.3718], ["Ga", 0.5, 0.0, 0.3718], ["Ga", 0.6667, 0.3333, 0.3718], ["Ga", 0.8333, 0.6667, 0.3718], ["Ga", 0.8333, 0.1667, 0.3718], ["N", 0.1667, 0.6667, 0.3584], ["N", 0.3333, 1.0, 0.3584], ["N", 0.1667, 0.1667, 0.3584], ["N", 0.3333, 0.5, 0.3584], ["N", 0.5, 0.8333, 0.3584], ["N", 0.5, 0.3333, 0.3584], ["N", 0.6667, 0.6667, 0.3584], ["N", 0.8333, 1.0, 0.3584], ["N", 0.6667, 0.1667, 0.3584], ["N", 0.8333, 0.5, 0.3584], ["N", 0.0, 0.8333, 0.3584], ["N", 1.0, 0.3333, 0.3584], ["H", 0.3333, 1.0, 0.3369], ["H", 0.1667, 0.1667, 0.3369], ["H", 0.3333, 0.5, 0.3369], ["H", 0.5, 0.8333, 0.3369], ["H", 0.6667, 0.6667, 0.3369], ["H", 0.6667, 0.1667, 0.3369], ["H", 0.8333, 0.5, 0.3369], ["H", 0.0, 0.8333, 0.3369], ["H", 1.0, 0.3333, 0.3369], ["Ga", 0.0023, 0.5018, 0.007], ["Ga", 0.168, 0.8345, 0.9983], ["Ga", 0.0078, 0.9994, 0.999], ["Ga", 0.1617, 0.3283, 0.9996], ["Ga", 0.3359, 0.6674, 0.9984], ["Ga", 0.336, 0.1693, 0.0001], ["Ga", 0.5028, 0.4981, 0.002], ["Ga", 0.6644, 0.8273, 0.9985], ["Ga", 0.4965, 0.9957, 0.9985], ["Ga", 0.6658, 0.3284, 0.0013], ["Ga", 0.8338, 0.6666, 0.9993], ["Ga", 0.8279, 0.1639, 0.0008], ["N", 0.1691, 0.6671, 0.0142], ["N", 0.3322, 0.0014, 0.0132], ["N", 0.1685, 0.1691, 0.014], ["N", 0.3308, 0.4963, 0.0114], ["N", 0.5022, 0.8313, 0.0135], ["N", 0.5021, 0.3338, 0.0155], ["N", 0.6677, 0.665, 0.0146], ["N", 0.8359, 0.9978, 0.0112], ["N", 0.662, 0.1605, 0.0141], ["N", 0.8339, 0.4993, 0.0134], ["N", 0.0009, 0.831, 0.0129], ["N", 0.999, 0.3321, 0.014], ["Ga", 0.1691, 0.6691, 0.0551], ["Ga", 0.3336, 0.0005, 0.0539], ["Ga", 0.1674, 0.1669, 0.0546], ["Ga", 0.3329, 0.4999, 0.0538], ["Ga", 0.5009, 0.8336, 0.054], ["Ga", 0.4997, 0.333, 0.0553], ["Ga", 0.667, 0.6671, 0.0548], ["Ga", 0.8336, 0.9986, 0.0535], ["Ga", 0.6649, 0.1649, 0.0547], ["Ga", 0.8317, 0.5002, 0.0552], ["Ga", 0.0008, 0.8332, 0.054], ["Ga", 0.0002, 0.3319, 0.0555], ["N", 0.0, 0.5, 0.0681], ["N", 0.1667, 0.8333, 0.0681], ["N", 0.0, 0.0, 0.0681], ["N", 0.1667, 0.3333, 0.0681], ["N", 0.3333, 0.6667, 0.0681], ["N", 0.3333, 0.1667, 0.0681], ["N", 0.5, 0.5, 0.0681], ["N", 0.6667, 0.8333, 0.0681], ["N", 0.5, 0.0, 0.0681], ["N", 0.6667, 0.3333, 0.0681], ["N", 0.8333, 0.6667, 0.0681], ["N", 0.8333, 0.1667, 0.0681], ["Ga", 0.0, 0.5, 0.1093], ["Ga", 0.1667, 0.8333, 0.1093], ["Ga", 0.0, 0.0, 0.1093], ["Ga", 0.1667, 0.3333, 0.1093], ["Ga", 0.3333, 0.6667, 0.1093], ["Ga", 0.3333, 0.1667, 0.1093], ["Ga", 0.5, 0.5, 0.1093], ["Ga", 0.6667, 0.8333, 0.1093], ["Ga", 0.5, 0.0, 0.1093], ["Ga", 0.6667, 0.3333, 0.1093], ["Ga", 0.8333, 0.6667, 0.1093], ["Ga", 0.8333, 0.1667, 0.1093], ["N", 0.1667, 0.6667, 0.1228], ["N", 0.3333, 1.0, 0.1228], ["N", 0.1667, 0.1667, 0.1228], ["N", 0.3333, 0.5, 0.1228], ["N", 0.5, 0.8333, 0.1228], ["N", 0.5, 0.3333, 0.1228], ["N", 0.6667, 0.6667, 0.1228], ["N", 0.8333, 1.0, 0.1228], ["N", 0.6667, 0.1667, 0.1228], ["N", 0.8333, 0.5, 0.1228], ["N", 0.0, 0.8333, 0.1228], ["N", 1.0, 0.3333, 0.1228], ["Ga", 0.1667, 0.6667, 0.164], ["Ga", 0.3333, 1.0, 0.164], ["Ga", 0.1667, 0.1667, 0.164], ["Ga", 0.3333, 0.5, 0.164], ["Ga", 0.5, 0.8333, 0.164], ["Ga", 0.5, 0.3333, 0.164], ["Ga", 0.6667, 0.6667, 0.164], ["Ga", 0.8333, 1.0, 0.164], ["Ga", 0.6667, 0.1667, 0.164], ["Ga", 0.8333, 0.5, 0.164], ["Ga", 0.0, 0.8333, 0.164], ["Ga", 1.0, 0.3333, 0.164], ["N", 0.0, 0.5, 0.1774], ["N", 0.1667, 0.8333, 0.1774], ["N", 0.0, 0.0, 0.1774], ["N", 0.1667, 0.3333, 0.1774], ["N", 0.3333, 0.6667, 0.1774], ["N", 0.3333, 0.1667, 0.1774], ["N", 0.5, 0.5, 0.1774], ["N", 0.6667, 0.8333, 0.1774], ["N", 0.5, 0.0, 0.1774], ["N", 0.6667, 0.3333, 0.1774], ["N", 0.8333, 0.6667, 0.1774], ["N", 0.8333, 0.1667, 0.1774], ["Ga", 0.0, 0.5, 0.2186], ["Ga", 0.1667, 0.8333, 0.2186], ["Ga", 0.0, 0.0, 0.2186], ["Ga", 0.1667, 0.3333, 0.2186], ["Ga", 0.3333, 0.6667, 0.2186], ["Ga", 0.3333, 0.1667, 0.2186], ["Ga", 0.5, 0.5, 0.2186], ["Ga", 0.6667, 0.8333, 0.2186], ["Ga", 0.5, 0.0, 0.2186], ["Ga", 0.6667, 0.3333, 0.2186], ["Ga", 0.8333, 0.6667, 0.2186], ["Ga", 0.8333, 0.1667, 0.2186], ["N", 0.1667, 0.6667, 0.2321], ["N", 0.3333, 1.0, 0.2321], ["N", 0.1667, 0.1667, 0.2321], ["N", 0.3333, 0.5, 0.2321], ["N", 0.5, 0.8333, 0.2321], ["N", 0.5, 0.3333, 0.2321], ["N", 0.6667, 0.6667, 0.2321], ["N", 0.8333, 1.0, 0.2321], ["N", 0.6667, 0.1667, 0.2321], ["N", 0.8333, 0.5, 0.2321], ["N", 0.0, 0.8333, 0.2321], ["N", 1.0, 0.3333, 0.2321], ["H", 0.3333, 1.0, 0.2536], ["H", 0.1667, 0.1667, 0.2536], ["H", 0.3333, 0.5, 0.2536], ["H", 0.5, 0.8333, 0.2536], ["H", 0.6667, 0.6667, 0.2536], ["H", 0.6667, 0.1667, 0.2536], ["H", 0.8333, 0.5, 0.2536], ["H", 0.0, 0.8333, 0.2536], ["H", 1.0, 0.3333, 0.2536], ["O", 0.234, 0.8424, 0.6312], ["O", 0.6956, 0.9507, 0.6802], ["O", 0.3253, 0.8219, 0.9156], ["O", 0.0827, 0.9455, 0.8729], ["O", 0.9883, 0.2029, 0.7676], ["Si", 0.6245, 0.5318, 0.8362], ["O", 0.0072, 0.4951, 0.8748], ["Si", 0.3177, 0.8496, 0.7774], ["O", 0.1011, 0.0125, 0.7243], ["O", 0.7887, 0.0535, 0.7314], ["O", 0.9779, 0.1051, 0.6892], ["O", 0.3996, 0.6459, 0.823], ["Si", 0.148, 0.9924, 0.8028], ["Si", 0.675, 0.6575, 0.9491], ["O", 0.2182, 0.7504, 0.8649], ["O", 0.2852, 0.2133, 0.868], ["O", 0.2624, 0.0544, 0.829], ["Si", 0.5509, 0.2692, 0.7388], ["O", 0.7291, 0.1491, 0.7781], ["O", 0.1666, 0.2902, 0.6304], ["O", 0.034, 0.0133, 0.6282], ["O", 0.9456, 0.5233, 0.7708], ["Si", 0.2736, 0.7313, 0.6483], ["O", 0.4661, 0.9592, 0.9614], ["O", 0.324, 0.8851, 0.7446], ["O", 0.9724, 0.6717, 0.8404], ["O", 0.3232, 0.6784, 0.9608], ["O", 0.6472, 0.3277, 0.9638], ["O", 0.4675, 0.2887, 0.7129], ["O", 0.5392, 0.3542, 0.9173], ["Si", 0.0224, 0.5416, 0.6832], ["Si", 0.682, 0.2127, 0.6404], ["Si", 0.0799, 0.621, 0.8521], ["O", 0.2221, 0.2809, 0.7165], ["In", 0.9053, 0.8293, 0.8509], ["O", 0.9853, 0.8807, 0.8088], ["O", 0.7168, 0.7938, 0.7219], ["In", 0.6514, 0.5968, 0.744], ["O", 0.5821, 0.186, 0.8195], ["O", 0.5561, 0.1275, 0.7335], ["Si", 0.5204, 0.3393, 0.9509], ["O", 0.2635, 0.6855, 0.7825], ["Si", 0.2526, 0.5731, 0.8071], ["O", 0.9509, 0.1012, 0.9276], ["Si", 0.2402, 0.0501, 0.8642], ["O", 0.4706, 0.9421, 0.7929], ["Si", 0.8402, 0.639, 0.6597], ["O", 0.198, 0.4078, 0.7969], ["O", 0.696, 0.0276, 0.8254], ["Si", 0.8438, 0.1789, 0.7541], ["Si", 0.3872, 0.3789, 0.711], ["O", 0.9276, 0.7706, 0.68], ["Si", 0.103, 0.144, 0.942], ["O", 0.0297, 0.4027, 0.6816], ["Si", 0.6804, 0.9146, 0.7142], ["O", 0.8238, 0.2017, 0.9637], ["O", 0.5572, 0.6893, 0.6673], ["Si", 0.5875, 0.8382, 0.6566], ["O", 0.2049, 0.124, 0.6724], ["O", 0.2219, 0.222, 0.9188], ["O", 0.6463, 0.4904, 0.8687], ["O", 0.6939, 0.2101, 0.6739], ["In", 0.4531, 0.2584, 0.8094], ["O", 0.8151, 0.6664, 0.9612], ["O", 0.7094, 0.4177, 0.7381], ["O", 0.1394, 0.3446, 0.8806], ["Si", 0.2616, 0.312, 0.8896], ["Si", 0.5646, 0.4844, 0.8974], ["O", 0.651, 0.7796, 0.961], ["In", 0.9306, 0.8274, 0.7197], ["O", 0.8233, 0.9593, 0.858], ["O", 0.2616, 0.6157, 0.6263], ["O", 0.9532, 0.3359, 0.9169], ["O", 0.4069, 0.4302, 0.6788], ["O", 0.3693, 0.9825, 0.694], ["Si", 0.3269, 0.8209, 0.9495], ["O", 0.6855, 0.3466, 0.6266], ["O", 0.9842, 0.1731, 0.8217], ["Si", 0.851, 0.1005, 0.843], ["O", 0.1691, 0.1443, 0.7915], ["Si", 0.351, 0.8663, 0.8832], ["O", 0.4368, 0.8329, 0.6569], ["O", 0.369, 0.2294, 0.9633], ["O", 0.4783, 0.2714, 0.7675], ["O", 0.4641, 0.4264, 0.8277], ["Si", 0.9396, 0.2304, 0.9413], ["In", 0.8777, 0.2032, 0.6768], ["Si", 0.122, 0.1301, 0.7019], ["O", 0.202, 0.8958, 0.7872], ["O", 0.9679, 0.5637, 0.7145], ["O", 0.097, 0.2787, 0.9604], ["O", 0.9169, 0.5449, 0.6596], ["In", 0.5674, 0.8048, 0.8436], ["O", 0.85, 0.7084, 0.7566], ["In", 0.3544, 0.0369, 0.6557], ["O", 0.1208, 0.5547, 0.8259], ["Si", 0.9942, 0.3487, 0.8836], ["O", 0.6559, 0.6303, 0.9151], ["O", 0.313, 0.1553, 0.6268], ["Si", 0.6148, 0.0817, 0.8032], ["Si", 0.1687, 0.1515, 0.6399], ["O", 0.6631, 0.8825, 0.6269], ["O", 0.1861, 0.8171, 0.9613], ["O", 0.086, 0.0262, 0.9633], ["Si", 0.8808, 0.462, 0.7407], ["O", 0.5403, 0.4994, 0.9619], ["O", 0.6822, 0.7014, 0.8407], ["Si", 0.4436, 0.9711, 0.7215], ["O", 0.4542, 0.5045, 0.734], ["O", 0.8146, 0.1928, 0.6295], ["In", 0.915, 0.6541, 0.7958], ["O", 0.5301, 0.0766, 0.6289], ["O", 0.3504, 0.0136, 0.8783], ["Si", 0.0891, 0.2393, 0.7946], ["O", 0.7158, 0.5237, 0.8106], ["O", 0.5034, 0.4983, 0.6278], ["O", 0.8358, 0.689, 0.6283], ["O", 0.8748, 0.3137, 0.7356], ["O", 0.1784, 0.6741, 0.676], ["O", 0.4949, 0.8812, 0.8725], ["O", 0.5239, 0.8803, 0.7211], ["Si", 0.5381, 0.5379, 0.6599], ["O", 0.4078, 0.4596, 0.8916], ["O", 0.873, 0.2216, 0.8651], ["O", 0.6795, 0.5428, 0.6715]]}, "structure_after_r2scan": {"lattice_angstrom": [[9.567, 5.524, 0.0], [-9.567, 5.524, 0.0], [0.0, 0.0, 47.518]], "sites_fractional": [["Ga", 0.0008, 0.5008, 0.5855], ["Ga", 0.173, 0.8355, 0.5924], ["Ga", 0.0024, 0.9999, 0.5908], ["Ga", 0.1714, 0.3318, 0.593], ["Ga", 0.3285, 0.6604, 0.5903], ["Ga", 0.3351, 0.1685, 0.5881], ["Ga", 0.5032, 0.502, 0.5906], ["Ga", 0.6664, 0.8356, 0.591], ["Ga", 0.5046, 0.0065, 0.5909], ["Ga", 0.6676, 0.3363, 0.5892], ["Ga", 0.8349, 0.6702, 0.5913], ["Ga", 0.8337, 0.1668, 0.5917], ["N", 0.1654, 0.6686, 0.5764], ["N", 0.3357, 0.0003, 0.5771], ["N", 0.1677, 0.1677, 0.5758], ["N", 0.3332, 0.4974, 0.5773], ["N", 0.495, 0.8329, 0.5781], ["N", 0.5018, 0.3353, 0.5763], ["N", 0.6688, 0.6708, 0.5771], ["N", 0.8359, 0.0023, 0.5777], ["N", 0.6704, 0.1688, 0.5761], ["N", 0.8357, 0.5037, 0.5767], ["N", 0.0061, 0.8341, 0.5779], ["N", 0.0038, 0.3341, 0.5785], ["Ga", 0.1679, 0.6689, 0.5353], ["Ga", 0.3337, 0.9996, 0.536], ["Ga", 0.1664, 0.1669, 0.5357], ["Ga", 0.333, 0.4989, 0.5364], ["Ga", 0.4994, 0.8337, 0.5366], ["Ga", 0.5, 0.3339, 0.5356], ["Ga", 0.6668, 0.6675, 0.5363], ["Ga", 0.834, 0.0004, 0.5365], ["Ga", 0.667, 0.1664, 0.5357], ["Ga", 0.8326, 0.5011, 0.5354], ["Ga", 0.0015, 0.8337, 0.5367], ["Ga", 0.0009, 0.3316, 0.5361], ["N", 0.0, 0.5, 0.5223], ["N", 0.1667, 0.8333, 0.5223], ["N", 0.0, 0.0, 0.5223], ["N", 0.1667, 0.3333, 0.5223], ["N", 0.3333, 0.6667, 0.5223], ["N", 0.3333, 0.1667, 0.5223], ["N", 0.5, 0.5, 0.5223], ["N", 0.6667, 0.8333, 0.5223], ["N", 0.5, 0.0, 0.5223], ["N", 0.6667, 0.3333, 0.5223], ["N", 0.8333, 0.6667, 0.5223], ["N", 0.8333, 0.1667, 0.5223], ["Ga", 0.0, 0.5, 0.4812], ["Ga", 0.1667, 0.8333, 0.4812], ["Ga", 0.0, 0.0, 0.4812], ["Ga", 0.1667, 0.3333, 0.4812], ["Ga", 0.3333, 0.6667, 0.4812], ["Ga", 0.3333, 0.1667, 0.4812], ["Ga", 0.5, 0.5, 0.4812], ["Ga", 0.6667, 0.8333, 0.4812], ["Ga", 0.5, 0.0, 0.4812], ["Ga", 0.6667, 0.3333, 0.4812], ["Ga", 0.8333, 0.6667, 0.4812], ["Ga", 0.8333, 0.1667, 0.4812], ["N", 0.1667, 0.6667, 0.4677], ["N", 0.3333, 1.0, 0.4677], ["N", 0.1667, 0.1667, 0.4677], ["N", 0.3333, 0.5, 0.4677], ["N", 0.5, 0.8333, 0.4677], ["N", 0.5, 0.3333, 0.4677], ["N", 0.6667, 0.6667, 0.4677], ["N", 0.8333, 1.0, 0.4677], ["N", 0.6667, 0.1667, 0.4677], ["N", 0.8333, 0.5, 0.4677], ["N", 0.0, 0.8333, 0.4677], ["N", 1.0, 0.3333, 0.4677], ["Ga", 0.1667, 0.6667, 0.4265], ["Ga", 0.3333, 1.0, 0.4265], ["Ga", 0.1667, 0.1667, 0.4265], ["Ga", 0.3333, 0.5, 0.4265], ["Ga", 0.5, 0.8333, 0.4265], ["Ga", 0.5, 0.3333, 0.4265], ["Ga", 0.6667, 0.6667, 0.4265], ["Ga", 0.8333, 1.0, 0.4265], ["Ga", 0.6667, 0.1667, 0.4265], ["Ga", 0.8333, 0.5, 0.4265], ["Ga", 0.0, 0.8333, 0.4265], ["Ga", 1.0, 0.3333, 0.4265], ["N", 0.0, 0.5, 0.413], ["N", 0.1667, 0.8333, 0.413], ["N", 0.0, 0.0, 0.413], ["N", 0.1667, 0.3333, 0.413], ["N", 0.3333, 0.6667, 0.413], ["N", 0.3333, 0.1667, 0.413], ["N", 0.5, 0.5, 0.413], ["N", 0.6667, 0.8333, 0.413], ["N", 0.5, 0.0, 0.413], ["N", 0.6667, 0.3333, 0.413], ["N", 0.8333, 0.6667, 0.413], ["N", 0.8333, 0.1667, 0.413], ["Ga", 0.0, 0.5, 0.3718], ["Ga", 0.1667, 0.8333, 0.3718], ["Ga", 0.0, 0.0, 0.3718], ["Ga", 0.1667, 0.3333, 0.3718], ["Ga", 0.3333, 0.6667, 0.3718], ["Ga", 0.3333, 0.1667, 0.3718], ["Ga", 0.5, 0.5, 0.3718], ["Ga", 0.6667, 0.8333, 0.3718], ["Ga", 0.5, 0.0, 0.3718], ["Ga", 0.6667, 0.3333, 0.3718], ["Ga", 0.8333, 0.6667, 0.3718], ["Ga", 0.8333, 0.1667, 0.3718], ["N", 0.1667, 0.6667, 0.3584], ["N", 0.3333, 1.0, 0.3584], ["N", 0.1667, 0.1667, 0.3584], ["N", 0.3333, 0.5, 0.3584], ["N", 0.5, 0.8333, 0.3584], ["N", 0.5, 0.3333, 0.3584], ["N", 0.6667, 0.6667, 0.3584], ["N", 0.8333, 1.0, 0.3584], ["N", 0.6667, 0.1667, 0.3584], ["N", 0.8333, 0.5, 0.3584], ["N", 0.0, 0.8333, 0.3584], ["N", 1.0, 0.3333, 0.3584], ["H", 0.3333, 1.0, 0.3369], ["H", 0.1667, 0.1667, 0.3369], ["H", 0.3333, 0.5, 0.3369], ["H", 0.5, 0.8333, 0.3369], ["H", 0.6667, 0.6667, 0.3369], ["H", 0.6667, 0.1667, 0.3369], ["H", 0.8333, 0.5, 0.3369], ["H", 0.0, 0.8333, 0.3369], ["H", 1.0, 0.3333, 0.3369], ["Ga", 0.0009, 0.5022, 0.0067], ["Ga", 0.1668, 0.8346, 0.9983], ["Ga", 0.0061, 0.9994, 0.999], ["Ga", 0.1594, 0.3277, 0.9994], ["Ga", 0.3341, 0.6677, 0.9982], ["Ga", 0.3345, 0.1692, 0.0001], ["Ga", 0.5008, 0.4978, 0.002], ["Ga", 0.6623, 0.8269, 0.9984], ["Ga", 0.4947, 0.9954, 0.9983], ["Ga", 0.6643, 0.3287, 0.001], ["Ga", 0.8318, 0.6668, 0.999], ["Ga", 0.826, 0.164, 0.0008], ["N", 0.1679, 0.6673, 0.0142], ["N", 0.3312, 0.0016, 0.0132], ["N", 0.1671, 0.1691, 0.0139], ["N", 0.329, 0.4962, 0.0113], ["N", 0.5005, 0.8312, 0.0134], ["N", 0.5011, 0.3339, 0.0153], ["N", 0.6659, 0.6647, 0.0145], ["N", 0.8341, 0.9977, 0.0111], ["N", 0.6601, 0.1607, 0.0139], ["N", 0.8322, 0.4996, 0.0132], ["N", 0.9994, 0.831, 0.0127], ["N", 0.9974, 0.3323, 0.0139], ["Ga", 0.1691, 0.6691, 0.0551], ["Ga", 0.3336, 0.0006, 0.054], ["Ga", 0.1674, 0.1669, 0.0545], ["Ga", 0.3327, 0.4999, 0.0538], ["Ga", 0.5008, 0.8336, 0.0539], ["Ga", 0.4996, 0.333, 0.0553], ["Ga", 0.6669, 0.6671, 0.0548], ["Ga", 0.8334, 0.9985, 0.0535], ["Ga", 0.6646, 0.1648, 0.0545], ["Ga", 0.8315, 0.5004, 0.055], ["Ga", 0.0006, 0.8331, 0.0539], ["Ga", 0.0001, 0.3319, 0.0554], ["N", 0.0, 0.5, 0.0681], ["N", 0.1667, 0.8333, 0.0681], ["N", 0.0, 0.0, 0.0681], ["N", 0.1667, 0.3333, 0.0681], ["N", 0.3333, 0.6667, 0.0681], ["N", 0.3333, 0.1667, 0.0681], ["N", 0.5, 0.5, 0.0681], ["N", 0.6667, 0.8333, 0.0681], ["N", 0.5, 0.0, 0.0681], ["N", 0.6667, 0.3333, 0.0681], ["N", 0.8333, 0.6667, 0.0681], ["N", 0.8333, 0.1667, 0.0681], ["Ga", 0.0, 0.5, 0.1093], ["Ga", 0.1667, 0.8333, 0.1093], ["Ga", 0.0, 0.0, 0.1093], ["Ga", 0.1667, 0.3333, 0.1093], ["Ga", 0.3333, 0.6667, 0.1093], ["Ga", 0.3333, 0.1667, 0.1093], ["Ga", 0.5, 0.5, 0.1093], ["Ga", 0.6667, 0.8333, 0.1093], ["Ga", 0.5, 0.0, 0.1093], ["Ga", 0.6667, 0.3333, 0.1093], ["Ga", 0.8333, 0.6667, 0.1093], ["Ga", 0.8333, 0.1667, 0.1093], ["N", 0.1667, 0.6667, 0.1228], ["N", 0.3333, 1.0, 0.1228], ["N", 0.1667, 0.1667, 0.1228], ["N", 0.3333, 0.5, 0.1228], ["N", 0.5, 0.8333, 0.1228], ["N", 0.5, 0.3333, 0.1228], ["N", 0.6667, 0.6667, 0.1228], ["N", 0.8333, 1.0, 0.1228], ["N", 0.6667, 0.1667, 0.1228], ["N", 0.8333, 0.5, 0.1228], ["N", 0.0, 0.8333, 0.1228], ["N", 1.0, 0.3333, 0.1228], ["Ga", 0.1667, 0.6667, 0.164], ["Ga", 0.3333, 1.0, 0.164], ["Ga", 0.1667, 0.1667, 0.164], ["Ga", 0.3333, 0.5, 0.164], ["Ga", 0.5, 0.8333, 0.164], ["Ga", 0.5, 0.3333, 0.164], ["Ga", 0.6667, 0.6667, 0.164], ["Ga", 0.8333, 1.0, 0.164], ["Ga", 0.6667, 0.1667, 0.164], ["Ga", 0.8333, 0.5, 0.164], ["Ga", 0.0, 0.8333, 0.164], ["Ga", 1.0, 0.3333, 0.164], ["N", 0.0, 0.5, 0.1774], ["N", 0.1667, 0.8333, 0.1774], ["N", 0.0, 0.0, 0.1774], ["N", 0.1667, 0.3333, 0.1774], ["N", 0.3333, 0.6667, 0.1774], ["N", 0.3333, 0.1667, 0.1774], ["N", 0.5, 0.5, 0.1774], ["N", 0.6667, 0.8333, 0.1774], ["N", 0.5, 0.0, 0.1774], ["N", 0.6667, 0.3333, 0.1774], ["N", 0.8333, 0.6667, 0.1774], ["N", 0.8333, 0.1667, 0.1774], ["Ga", 0.0, 0.5, 0.2186], ["Ga", 0.1667, 0.8333, 0.2186], ["Ga", 0.0, 0.0, 0.2186], ["Ga", 0.1667, 0.3333, 0.2186], ["Ga", 0.3333, 0.6667, 0.2186], ["Ga", 0.3333, 0.1667, 0.2186], ["Ga", 0.5, 0.5, 0.2186], ["Ga", 0.6667, 0.8333, 0.2186], ["Ga", 0.5, 0.0, 0.2186], ["Ga", 0.6667, 0.3333, 0.2186], ["Ga", 0.8333, 0.6667, 0.2186], ["Ga", 0.8333, 0.1667, 0.2186], ["N", 0.1667, 0.6667, 0.2321], ["N", 0.3333, 1.0, 0.2321], ["N", 0.1667, 0.1667, 0.2321], ["N", 0.3333, 0.5, 0.2321], ["N", 0.5, 0.8333, 0.2321], ["N", 0.5, 0.3333, 0.2321], ["N", 0.6667, 0.6667, 0.2321], ["N", 0.8333, 1.0, 0.2321], ["N", 0.6667, 0.1667, 0.2321], ["N", 0.8333, 0.5, 0.2321], ["N", 0.0, 0.8333, 0.2321], ["N", 1.0, 0.3333, 0.2321], ["H", 0.3333, 1.0, 0.2536], ["H", 0.1667, 0.1667, 0.2536], ["H", 0.3333, 0.5, 0.2536], ["H", 0.5, 0.8333, 0.2536], ["H", 0.6667, 0.6667, 0.2536], ["H", 0.6667, 0.1667, 0.2536], ["H", 0.8333, 0.5, 0.2536], ["H", 0.0, 0.8333, 0.2536], ["H", 1.0, 0.3333, 0.2536], ["O", 0.2327, 0.8391, 0.6313], ["O", 0.6915, 0.946, 0.6806], ["O", 0.3204, 0.8215, 0.9154], ["O", 0.0764, 0.9443, 0.8728], ["O", 0.9822, 0.199, 0.7677], ["Si", 0.6172, 0.5301, 0.8359], ["O", 0.0012, 0.4943, 0.8747], ["Si", 0.3119, 0.8469, 0.7775], ["O", 0.0989, 0.008, 0.7243], ["O", 0.7831, 0.0482, 0.7317], ["O", 0.9749, 0.1, 0.6892], ["O", 0.394, 0.6439, 0.8227], ["Si", 0.1419, 0.9897, 0.8028], ["Si", 0.6698, 0.6565, 0.9488], ["O", 0.2122, 0.7496, 0.8648], ["O", 0.2787, 0.212, 0.8677], ["O", 0.2562, 0.0523, 0.829], ["Si", 0.546, 0.2637, 0.7387], ["O", 0.7231, 0.1455, 0.7781], ["O", 0.1664, 0.2889, 0.6306], ["O", 0.0323, 0.0123, 0.6285], ["O", 0.9395, 0.5179, 0.7705], ["Si", 0.2707, 0.7268, 0.6484], ["O", 0.4627, 0.9597, 0.9612], ["O", 0.3188, 0.8814, 0.7448], ["O", 0.9669, 0.6706, 0.8402], ["O", 0.3204, 0.6788, 0.9606], ["O", 0.6442, 0.328, 0.9633], ["O", 0.4627, 0.2829, 0.7127], ["O", 0.5339, 0.3539, 0.917], ["Si", 0.0188, 0.5366, 0.6831], ["Si", 0.6787, 0.2085, 0.6407], ["Si", 0.0741, 0.62, 0.852], ["O", 0.2183, 0.2762, 0.7165], ["In", 0.8985, 0.8262, 0.8509], ["O", 0.9791, 0.8778, 0.8088], ["O", 0.7123, 0.7889, 0.7221], ["In", 0.648, 0.5912, 0.744], ["O", 0.5768, 0.185, 0.8192], ["O", 0.5515, 0.1222, 0.7335], ["Si", 0.5166, 0.3387, 0.9507], ["O", 0.2574, 0.6829, 0.7826], ["Si", 0.2461, 0.5705, 0.8072], ["O", 0.9443, 0.0996, 0.9273], ["Si", 0.2338, 0.0488, 0.8641], ["O", 0.4648, 0.9396, 0.793], ["Si", 0.8374, 0.6345, 0.6598], ["O", 0.1914, 0.4053, 0.797], ["O", 0.6901, 0.0259, 0.8254], ["Si", 0.8377, 0.1741, 0.7541], ["Si", 0.3833, 0.3737, 0.711], ["O", 0.9245, 0.7657, 0.6802], ["Si", 0.0965, 0.1418, 0.9416], ["O", 0.0252, 0.3971, 0.6813], ["Si", 0.6751, 0.9091, 0.7145], ["O", 0.8197, 0.2006, 0.9638], ["O", 0.5543, 0.6844, 0.6675], ["Si", 0.5844, 0.8333, 0.6569], ["O", 0.2035, 0.1214, 0.6726], ["O", 0.2152, 0.2202, 0.9184], ["O", 0.6393, 0.49, 0.8685], ["O", 0.6887, 0.2038, 0.6742], ["In", 0.4478, 0.2575, 0.8092], ["O", 0.8103, 0.666, 0.9609], ["O", 0.7043, 0.4121, 0.7378], ["O", 0.1329, 0.3435, 0.8803], ["Si", 0.255, 0.3108, 0.8893], ["Si", 0.558, 0.4839, 0.8972], ["O", 0.6456, 0.7781, 0.961], ["In", 0.9268, 0.8233, 0.7198], ["O", 0.8178, 0.9581, 0.8581], ["O", 0.2592, 0.6123, 0.6262], ["O", 0.9477, 0.3347, 0.9169], ["O", 0.4037, 0.4252, 0.6788], ["O", 0.365, 0.9777, 0.6941], ["Si", 0.3236, 0.821, 0.9493], ["O", 0.6822, 0.3428, 0.6271], ["O", 0.9783, 0.1711, 0.8218], ["Si", 0.845, 0.099, 0.8431], ["O", 0.163, 0.1419, 0.7917], ["Si", 0.3449, 0.8656, 0.8829], ["O", 0.4337, 0.8278, 0.6572], ["O", 0.3659, 0.2282, 0.9632], ["O", 0.4732, 0.2668, 0.7672], ["O", 0.4564, 0.424, 0.8278], ["Si", 0.9342, 0.229, 0.9412], ["In", 0.8725, 0.1971, 0.6774], ["Si", 0.1191, 0.1254, 0.702], ["O", 0.1963, 0.8933, 0.7873], ["O", 0.963, 0.5581, 0.7142], ["O", 0.092, 0.2769, 0.9601], ["O", 0.9144, 0.5408, 0.6594], ["In", 0.5609, 0.8034, 0.8434], ["O", 0.8466, 0.7045, 0.7566], ["In", 0.3537, 0.0344, 0.6559], ["O", 0.1148, 0.5531, 0.8259], ["Si", 0.988, 0.3479, 0.8835], ["O", 0.6494, 0.6295, 0.915], ["O", 0.311, 0.1524, 0.627], ["Si", 0.609, 0.0795, 0.8031], ["Si", 0.1675, 0.1497, 0.6402], ["O", 0.6605, 0.8786, 0.6273], ["O", 0.1834, 0.8176, 0.9612], ["O", 0.0794, 0.0241, 0.9629], ["Si", 0.8754, 0.4565, 0.7404], ["O", 0.5362, 0.4982, 0.9618], ["O", 0.6749, 0.6999, 0.8402], ["Si", 0.4388, 0.966, 0.7217], ["O", 0.4505, 0.4991, 0.734], ["O", 0.8121, 0.1899, 0.6298], ["In", 0.9094, 0.6488, 0.7957], ["O", 0.5274, 0.0731, 0.6289], ["O", 0.3442, 0.0128, 0.8782], ["Si", 0.083, 0.2368, 0.7947], ["O", 0.7086, 0.5209, 0.8104], ["O", 0.5016, 0.4951, 0.6279], ["O", 0.8336, 0.6856, 0.6284], ["O", 0.8689, 0.308, 0.7354], ["O", 0.1749, 0.6689, 0.6761], ["O", 0.4886, 0.8802, 0.8722], ["O", 0.5186, 0.8748, 0.7213], ["Si", 0.5355, 0.5332, 0.6601], ["O", 0.4009, 0.4585, 0.8915], ["O", 0.8668, 0.2205, 0.8651], ["O", 0.6767, 0.5378, 0.6716]]}, "definitions": "The barrier for holes is the channel's valence edge less the insulator's, and that for electrons is the insulator's conduction edge less the channel's. By our own rule, the glass's valence edge passes over one filled level for every 20 anions, which in oxides usually puts it 0.2 to 0.7 eV under the highest, and with nitrogen can put it further. Its conduction edge passes over up to as many empty levels that are spread over fewer than ten atoms.", "run_times": ["r²SCAN and HSE06 on the channel's crystal (4 atoms): 11 s on 16 vCPUs (Intel Xeon).", "melt, quench and vibrations of the glass with PET-MAD, 6 runs (116 atoms): 4,463 to 4,695 s each on 4 vCPUs (AMD EPYC).", "r²SCAN relaxation of the glass in the DFT code, 6 runs (116 atoms): 132 to 743 s each on 16 vCPUs (AMD EPYC, Intel Xeon).", "levels of the glass in the DFT code, once with HSE06 and twice with dielectric-dependent PBE0, 6 runs (116 atoms): 223 to 407 s each on 16 vCPUs (AMD EPYC).", "melt and quench of the insulator on the channel with PET-MAD, 10 runs (293 atoms): 1,203 to 4,029 s each on 16 vCPUs (AMD EPYC).", "r²SCAN relaxation of the stack in the DFT code, 10 runs (383 atoms): 276 to 1,122 s each on 16 vCPUs (AMD EPYC, Intel Xeon)."]}